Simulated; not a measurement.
{"guest": "Cl", "face": "NiSi(010)", "about": "Cl in place of Si, from the face inwards. That bears on whether it gathers at the face of a growing film of NiSi, or is buried in it. The face was cut from the crystal with a = 5.16, b = 3.36, c = 5.60 Å, with Ni and Si outermost.", "method": "Plane-wave PAW DFT in VASP 6.6.1, with its usual datasets at 450 eV. rev-vdW-DF2 made the structures, from the proposals of the learned potential PET-MAD. RPBE, BEEF-vdW and r²SCAN+rVV10 are single points on those, with all lengths scaled to each one's own lattice. The face is an ideal one, in a small cell with no other defect, and energies are electronic unless they say otherwise. The slab is Ni28Si28, 10.0 Å thick with its lowest 16 atoms held, in a cell of 0.58 nm² by 23.6 Å. Its k-mesh is 3×3 for structures and 5×5 for energies, which are extrapolated from a Gaussian smearing of 0.2 eV, and have a dipole correction. The slab's runs have no spin, and each state was tested for a magnet from one start in rev-vdW-DF2. Against rev-vdW-DF2's, lengths are +1.0% in RPBE, +0.5% in BEEF-vdW, -0.8% in r²SCAN+rVV10. The guest is counted from HCl less ½ H2, in the gas, and the atom that it replaces from solid Si, which needn't be in equilibrium with this compound.", "search": "One Si atom was replaced in each of 4 of its planes. At each site, PET-MAD relaxed 32 starts up to 1.5 Å off the site, and DFT the lowest one or two that stayed within 2.4 Å of it and left the other atoms on theirs. Any structure in which whole planes of the film had slid was set aside, even if lower, since these values are for the unfaulted film. The guest may be lower between the atoms, on top of the face, or where a neighbour has filled the site, none of which is sought here, and nor is any barrier.", "known_errors": ["Our check against measurements, mostly quoted ones, had only lone atoms in pure metals, with no halogen and only two on a lattice site. It added the interstitials' zero-point energies. For the deepest H's energy against the enthalpy of solution in the bulk, in 14 cases (H), rev-vdW-DF2 was off by a mean 0.11 eV (24% of their mean size), and by 21% in the changes between them, which met our mark. The first figure is 42% in RPBE, 52% in BEEF-vdW and 23% in r²SCAN+rVV10. For the face's state against the deepest, beside the enthalpy of segregation, in 15 cases (C, S, Si and H), rev-vdW-DF2 was off by a mean 0.29 eV (23% of their mean size), and by 56% in the changes between them, which missed our mark. The first figure is 25% in RPBE, 25% in BEEF-vdW and 30% in r²SCAN+rVV10. Those on a lattice site were off by 0.70 eV (50%) and 0.75 eV (79%), against measurements that we had marked beforehand as weak.", "In random samples, the differences between a case's states and tops moved by a mean 0.01 eV (1% of their mean size) and at most 0.10 eV, in 174 cases, with two more k-points each way in rev-vdW-DF2. Lone atoms' formation energies then moved by a mean 0.01 eV (1% of their mean size) and at most 0.14 eV, in 171 cases. The Bader charges' grid wasn't tested.", "Our DFT code, a second code with its own datasets, differed on the energies between states and tops by a mean 0.02 eV (1% of their mean size) and at most 0.14 eV, in 122 cases, and in r²SCAN+rVV10 by a mean 0.02 eV (1% of their mean size) and at most 0.15 eV, in 122 cases. It didn't repeat the formation energies.", "On lattice sites, a larger slab moved those differences in rev-vdW-DF2 by a mean 0.11 eV (13% of their mean size) and at most 0.53 eV, in 18 cases, and the formation energies by a mean 0.09 eV (5% of their mean size) and at most 0.59 eV, in 20 cases.", "Between the atoms, a larger slab moved those differences in rev-vdW-DF2 by a mean 0.08 eV (4% of their mean size) and at most 0.37 eV, in 9 cases, and the formation energies by a mean 0.05 eV (4% of their mean size) and at most 0.20 eV, in 9 cases.", "With three times the starts, on the same potential, 1 of 119 states and 1 of 15 tops were new or over 0.05 eV lower."], "sites": [{"site_under_the_outermost_atoms_Å": 0.0, "the_guest_lies": "beside or over the vacancy, rather than in it", "formation_energy_eV": {"rev-vdW-DF2": -0.57, "RPBE": -0.33, "BEEF-vdW": -0.63, "r²SCAN+rVV10": -0.69, "range": "0.36 eV, 65% of their mean size", "signs": "agree"}, "energy_over_that_at_5.0_Å_eV": {"rev-vdW-DF2": -3.53, "RPBE": -3.9, "BEEF-vdW": -3.84, "r²SCAN+rVV10": -3.92, "range": "0.39 eV, 10% of their mean size", "signs": "agree"}, "in_rev-vdW-DF2": {"move_off_the_site_Å": 1.74, "height_over_the_clean_face's_outermost_atoms_Å": 1.45, "nearest_neighbours_Å": {"Ni": [2.21, 2.22]}, "bader_charge_e": -0.5, "largest_move_of_a_film_atom_Å": 0.11, "it_and_its_neighbours_Å": "Cl 0.00 0.00 1.45; Ni -0.30 1.57 -0.07; Ni -1.48 -0.78 -0.01"}}, {"site_under_the_outermost_atoms_Å": 1.6, "outcome": "No minimum was found with the guest on that site. DFT's starts ended 1 with one of the film's atoms moved by over 1.5 Å and 1 with the guest over 2.4 Å from the site."}, {"site_under_the_outermost_atoms_Å": 3.3, "the_guest_lies": "in the site", "formation_energy_eV": {"rev-vdW-DF2": 2.96, "RPBE": 3.57, "BEEF-vdW": 3.21, "r²SCAN+rVV10": 3.25, "range": "0.61 eV, 19% of their mean size", "signs": "agree"}, "energy_over_that_at_5.0_Å_eV": {"rev-vdW-DF2": -0.01, "RPBE": 0.0, "BEEF-vdW": 0.0, "r²SCAN+rVV10": 0.01, "range": "0.02 eV, of values near zero", "signs": "too near zero to tell"}, "in_rev-vdW-DF2": {"move_off_the_site_Å": 0.22, "height_over_the_clean_face's_outermost_atoms_Å": -3.26, "nearest_neighbours_Å": {"Ni": [2.24, 2.36, 2.4, 2.46, 2.53, 2.55]}, "bader_charge_e": -0.51, "largest_move_of_a_film_atom_Å": 0.21, "it_and_its_neighbours_Å": "Cl 0.00 0.00 -3.26; Ni -2.24 -0.04 -3.29; Ni -0.48 -1.50 -5.02; Ni -0.45 -1.51 -1.45; Ni -0.85 2.31 -3.28; Ni 1.81 0.01 -1.48; Ni 1.83 0.02 -5.03"}}, {"site_under_the_outermost_atoms_Å": 5.0, "the_guest_lies": "in the site", "formation_energy_eV": {"rev-vdW-DF2": 2.96, "RPBE": 3.57, "BEEF-vdW": 3.21, "r²SCAN+rVV10": 3.23, "range": "0.61 eV, 19% of their mean size", "signs": "agree"}, "in_rev-vdW-DF2": {"move_off_the_site_Å": 0.18, "height_over_the_clean_face's_outermost_atoms_Å": -4.93, "nearest_neighbours_Å": {"Ni": [2.24, 2.37, 2.39, 2.42, 2.5, 2.5]}, "bader_charge_e": -0.51, "largest_move_of_a_film_atom_Å": 0.17, "it_and_its_neighbours_Å": "Cl 0.00 0.00 -4.93; Ni -0.10 2.24 -4.94; Ni 1.48 0.63 -6.68; Ni 1.50 0.63 -3.18; Ni -2.33 0.68 -4.93; Ni 0.18 -1.78 -6.67; Ni 0.18 -1.80 -3.21"}}], "run_times": ["rev-vdW-DF2 single points on a crystal at several volumes in VASP, 2 runs (2 to 8 atoms): 395 to 1,259 s each on 16 vCPUs (AMD EPYC).", "RPBE single points on a crystal at several volumes in VASP, 2 runs (2 to 8 atoms): 23 to 200 s each on 16 vCPUs (AMD EPYC).", "BEEF-vdW single points on a crystal at several volumes in VASP, 2 runs (2 to 8 atoms): 395 to 592 s each on 16 vCPUs (AMD EPYC).", "r²SCAN+rVV10 single points on a crystal at several volumes in VASP, 2 runs (2 to 8 atoms): 367 to 719 s each on 16 vCPUs (AMD EPYC).", "a search with the learned potential PET-MAD, 5 runs (56 atoms): 46 to 112 s each on 16 vCPUs (AMD EPYC).", "rev-vdW-DF2 relaxation of a slab in VASP, with the learned potential PET-MAD choosing the steps, 8 runs (56 atoms): 355 to 2,661 s each on 16 vCPUs (AMD EPYC, Intel Xeon).", "rev-vdW-DF2 single point on a slab in VASP, with Bader's charges by critic2, 5 runs (56 atoms): 396 to 601 s each on 16 vCPUs (AMD EPYC, Intel Xeon).", "RPBE, BEEF-vdW and r²SCAN+rVV10 single points on a slab in VASP, 4 runs (56 atoms): 1,973 to 2,991 s each on 16 vCPUs (AMD EPYC, Intel Xeon).", "rev-vdW-DF2 test for spin in VASP, 4 runs (56 atoms): 1,442 to 5,280 s each on 16 vCPUs (AMD EPYC, Intel Xeon).", "rev-vdW-DF2 relaxation of a molecule, and its single points in four functionals, in VASP, 2 runs (2 atoms): 132 to 182 s each on 16 vCPUs (AMD EPYC)."]}